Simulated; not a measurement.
{"formula": "Sc2V2C3", "space_group": "C2/m", "property": "relaxed structure and formation energy", "method": {"name": "r²SCAN", "program": "dft", "known_error": "On alloys and other crystals with few anions or none in our tests, it missed measured formation enthalpies by 0.05 eV per atom and volumes by 1.5% on average. Its competing phases and elements may have used one too. Put on one zero, their energies agreed within 0.13 meV per atom in nine of ten, but about one magnetic run in fifty ended in another state."}, "notes": ["A learned potential took the relaxation's first steps, and DFT finished it. No distortion of lower symmetry was looked for, except any that an order of spins or orbitals brings, so the crystal may be unstable against one.", "The hull is built from a list of measured and predicted phases of these elements, in the same method. Most of those were relaxed by a learned potential and then loosely by DFT, which in a few left the potential's cell as it was.", "In our tests the cohesive energies of 22 transition metals missed by 0.4 eV per atom on average, and a compound carries its elements' errors in proportion.", "The states at the Fermi level are averaged over about 0.1 eV.", "A label such as C1 counts that element's sites, in the structure's order.", "The formation energy is relative to hcp Sc (ferromagnetic in r²SCAN, unlike the real metal; the moments lower that metal by about 40 meV per Sc atom), bcc V and graphite.", "Our list of phases has no other structure of this formula, so none was compared."], "values": {"formation_energy_eV_per_atom": -0.665, "energy_above_hull_meV_per_atom": 0, "cohesive_energy_eV_per_atom": 6.41, "band_gap_eV": 0.0, "states_at_fermi_level_per_eV_per_atom": 0.52, "unenhanced_sommerfeld_coefficient_mJ_per_K2_per_mol_of_atoms": 1.23, "density_g_per_cm3": 4.4, "volume_Å3_per_atom": 12.27, "magnetic_order": "none", "dimensions_of_bonding": 3, "is_polar": false, "nearest_neighbours_Å": {"V–C": 1.99, "Sc–C": 2.3}, "neighbours": {"Sc": "5 C (3 at 2.30 and 2 at 2.37 Å), 7 V at 2.98 to 3.27 Å and 6 Sc at 3.16 to 3.67 Å", "V": "4 C (2 at 1.99, 1 at 2.00 and 1 at 2.04 Å), 4 V (2 at 2.79 and 2 at 3.16 Å) and 7 Sc at 2.98 to 3.27 Å", "C1": "2 V at 2.00 Å (180° apart) and 4 Sc at 2.30 Å", "C2": "3 V (2 at 1.99 and 1 at 2.04 Å) and 3 Sc (1 at 2.30 and 2 at 2.37 Å)"}, "lowest_mixture_of_other_formulas": [{"formula": "ScV4C4", "space_group": "I4/m", "share_of_atoms": 0.514, "formation_energy_eV_per_atom": -0.664, "structure_is_from": "our own calculations"}, {"formula": "Sc2VC2", "space_group": "C2/c", "share_of_atoms": 0.286, "formation_energy_eV_per_atom": -0.647, "structure_is_by_analogy": true}, {"formula": "Sc4C3", "space_group": "I-43d", "share_of_atoms": 0.2, "formation_energy_eV_per_atom": -0.641, "structure_is_from": "the Materials Project"}], "energy_above_that_mixture_meV_per_atom": -10}, "structure": {"cell": {"a": 10.756, "b": 3.155, "c": 5.338, "beta": 108.47}, "sites": [["Sc", "4i", 0.3886, 0, 0.159], ["V", "4i", 0.1511, 0, 0.3343], ["C", "2a", 0, 0, 0], ["C", "4i", 0.2499, 0, 0.73]], "relaxed_in": "r²SCAN", "before_relaxation": {"source": "a calculated one from the Alexandria database", "space_group": "C2/m", "cell": {"a": 10.787, "b": 3.166, "c": 5.36, "beta": 108.42}, "sites": [["Sc", "4i", 0.3882, 0, 0.1579], ["V", "4i", 0.1514, 0, 0.3342], ["C", "2a", 0, 0, 0], ["C", "4i", 0.2489, 0, 0.7307]]}}, "notes_on_the_results": {"notes": ["Through its 5 C, Sc shares edges with 5 Sc and 3 V, and corners with 2 Sc (Sc–C–Sc 180°) and 7 V. Through its 4 C, V shares edges with 3 Sc and 2 V, and corners with 7 Sc and 3 V (V–C–V 105 to 180°).", "The relaxed crystal is itself among the listed phases, one from Alexandria.", "No lower state came from starting with parallel or opposed spins."]}, "run_times": {"relaxation_and_ground_state": ["The learned potential PET-OMat, first guess at the structure, which DFT may not use (7 atoms): 8 s on 4 vCPUs (AMD EPYC).", "r²SCAN single point, 12 runs: from 4 s (7 atoms, 120 k-points, spin-polarised) to 75 s (14 atoms, 216 k-points, spin-polarised, light settings) on 4 vCPUs, summing to 4.4 min.", "r²SCAN relaxation (7 atoms, 432 k-points, 6 steps): 19 s on 4 vCPUs (Intel Xeon Platinum 8488C).", "r²SCAN single point with band energies (7 atoms, 600 k-points, bands at 732 k-points): 16 s on 4 vCPUs (AMD EPYC 9R45).", "Together these used 20 vCPU-minutes."]}}